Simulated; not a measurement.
{"material": "amorphous Hf₀.₈Al₀.₂O₁.₉ on 4H-SiC", "family": "amorphous insulators on GaN and silicon carbide", "design": {"channel": "4H-SiC", "host": "Hf", "guest": "Al", "share": 0.2, "nitrogen": 0}, "what": "one cell of amorphous Hf₀.₈Al₀.₂O₁.₉", "formula": "Al8Hf32O76", "method": "Quenched from the melt with the learned potential PET-MAD, which also gave the vibrations, and relaxed with its cell in r²SCAN (our DFT code). The gap with vibrations is from one snapshot, so its difference from the gap at rest is noisy. A gap is at Γ. It passes over one filled level for every 20 anions, and up to as many empty ones that are spread over fewer than ten atoms. The optical permittivity is from r²SCAN in VASP.", "check_against_measurements": {"summary": "Barriers for holes were compared with 18 photoemission values from three groups, mostly of simple oxides on GaN. A change of insulator within one group's values was 0.63 eV off, against 1.03 eV for predicting no change, but among the metal oxides alone it was hardly better than predicting no change. Barriers for electrons failed the same check (1.6 eV off, no better than no change), and oxynitrides, the interface's own dipole and the other properties are unchecked.", "properties": {"barrier for holes": {"bar": "missed, with an error in a change of 0.63 eV, where 0.5 was allowed and predicting no change gives 1.03", "least_change_taken_as_resolved": "0.65 eV"}}, "failed": {"barrier for electrons": "an error in a change of 1.63 eV, against a bar of 0.50 and 1.60 for predicting no change"}}, "known_limit": "Against 12 measured cases on GaN and SiC, ten of this method's conduction edges were within about 0.8 eV, as often high as low. MgO's was about 3 eV too low, and that of an oxide of Al and Ti 1.5 eV too high. So a change in the barrier for electrons between insulators was no better than predicting none.", "caveats": ["By our own rule, a cell is partly crystallised if its cations' strongest Bragg peak is over half a perfect crystal's. Glassy ones have 0.15 to 0.4 of it, and some lie between.", "The hybrid's gaps of these glasses can miss those of real films by about 2 eV either way. Silica's is 9.9 eV against a measured 8.9 (Afanas'ev and Stesmans, 2000), and MgO's barriers on GaN are 2.3 eV for holes and 0.1 for electrons, against a measured 1.2 and 2.8 (Supardan and colleagues, 2019)."], "quench_ps": 13.8, "partly_crystallised": false, "density_g_cm3": 7.94, "optical_permittivity_zz": 3.74, "gap_ev": {"r2scan": 4.674, "hse06": 5.77, "dielectric_dependent_pbe0": 6.694, "dielectric_dependent_pbe0_with_vibrations": 6.729}, "cations": {"Al": {"anions_around": 4.5, "median_bond_angstrom": 1.79}, "Hf": {"anions_around": 6.344, "median_bond_angstrom": 2.113}}, "largest_force_left_ev_angstrom": 0.043, "structure_from_learned_potential": {"lattice_angstrom": [[11.472, 0.0, 0.0], [0.0, 11.472, 0.0], [0.0, 0.0, 11.472]], "sites_fractional": [["O", 0.1524, 0.9113, 0.6836], ["Hf", 0.1112, 0.095, 0.6724], ["O", 0.2647, 0.0584, 0.57], ["Hf", 0.9677, 0.1857, 0.0959], ["Hf", 0.9309, 0.8458, 0.0821], ["O", 0.7151, 0.4523, 0.353], ["O", 0.8218, 0.673, 0.4331], ["Hf", 0.8098, 0.3917, 0.9242], ["Al", 0.4338, 0.386, 0.552], ["O", 0.7011, 0.074, 0.8664], ["O", 0.3121, 0.2937, 0.9945], ["O", 0.2803, 0.4137, 0.7979], ["O", 0.4842, 0.4466, 0.9424], ["O", 0.3033, 0.6379, 0.8934], ["Hf", 0.3499, 0.2351, 0.8132], ["O", 0.507, 0.8916, 0.0012], ["O", 0.9656, 0.693, 0.0056], ["Hf", 0.6789, 0.0753, 0.2516], ["O", 0.1386, 0.5411, 0.0162], ["O", 0.0862, 0.6981, 0.7918], ["O", 0.0635, 0.6642, 0.4664], ["Hf", 0.7107, 0.4474, 0.6379], ["O", 0.9464, 0.2235, 0.2617], ["Hf", 0.2509, 0.5331, 0.6683], ["O", 0.3454, 0.0602, 0.0923], ["O", 0.7999, 0.3227, 0.7361], ["Hf", 0.9885, 0.3399, 0.6089], ["Al", 0.713, 0.149, 0.0039], ["O", 0.8578, 0.4561, 0.5406], ["Hf", 0.5616, 0.3691, 0.3322], ["O", 0.8062, 0.1031, 0.1242], ["Al", 0.5441, 0.3761, 0.0689], ["Hf", 0.4162, 0.1219, 0.4896], ["O", 0.013, 0.991, 0.0293], ["O", 0.4706, 0.2932, 0.1811], ["Hf", 0.9731, 0.5276, 0.093], ["O", 0.8758, 0.2245, 0.5146], ["O", 0.5942, 0.3716, 0.5437], ["O", 0.0724, 0.4913, 0.6704], ["O", 0.456, 0.7665, 0.5349], ["Hf", 0.9479, 0.559, 0.3997], ["O", 0.5057, 0.6674, 0.7811], ["Hf", 0.4184, 0.7793, 0.8941], ["O", 0.0279, 0.6189, 0.2451], ["Hf", 0.8653, 0.0379, 0.5248], ["O", 0.4641, 0.5039, 0.3884], ["Hf", 0.7898, 0.8157, 0.3382], ["Hf", 0.2986, 0.4718, 0.9722], ["O", 0.8878, 0.4652, 0.2493], ["O", 0.2215, 0.3623, 0.2432], ["O", 0.1752, 0.9395, 0.253], ["O", 0.1415, 0.1493, 0.1154], ["Hf", 0.7644, 0.7561, 0.6036], ["Hf", 0.196, 0.3283, 0.4102], ["O", 0.5342, 0.0545, 0.364], ["O", 0.6855, 0.492, 0.8182], ["O", 0.7653, 0.852, 0.0407], ["O", 0.9654, 0.3557, 0.0513], ["O", 0.1313, 0.2465, 0.5614], ["Hf", 0.0635, 0.7777, 0.6101], ["O", 0.1538, 0.8508, 0.4657], ["O", 0.6687, 0.838, 0.4709], ["O", 0.0036, 0.2291, 0.7417], ["O", 0.426, 0.2876, 0.4258], ["O", 0.9426, 0.8411, 0.2563], ["O", 0.3609, 0.5333, 0.1183], ["O", 0.2626, 0.1631, 0.3496], ["O", 0.1219, 0.7986, 0.1113], ["O", 0.0311, 0.3951, 0.4256], ["Hf", 0.5156, 0.8711, 0.3895], ["Hf", 0.1206, 0.7613, 0.3042], ["Hf", 0.4055, 0.604, 0.2631], ["O", 0.5901, 0.4771, 0.1781], ["O", 0.468, 0.1093, 0.8686], ["O", 0.4923, 0.7553, 0.252], ["O", 0.2653, 0.6789, 0.3128], ["O", 0.7318, 0.6846, 0.2168], ["O", 0.6547, 0.6151, 0.6051], ["Al", 0.5659, 0.564, 0.8808], ["Hf", 0.3223, 0.8767, 0.607], ["Hf", 0.1475, 0.7096, 0.9557], ["Hf", 0.1802, 0.0159, 0.4075], ["O", 0.649, 0.8966, 0.2492], ["O", 0.906, 0.6762, 0.672], ["O", 0.6932, 0.236, 0.3209], ["O", 0.6651, 0.3015, 0.0072], ["O", 0.9334, 0.4972, 0.8708], ["O", 0.6785, 0.8491, 0.7205], ["O", 0.4205, 0.8843, 0.7567], ["O", 0.2718, 0.4356, 0.5231], ["O", 0.4972, 0.0174, 0.5981], ["O", 0.8557, 0.2089, 0.9382], ["O", 0.801, 0.0068, 0.3657], ["Hf", 0.2982, 0.2312, 0.1615], ["Al", 0.5059, 0.6524, 0.6273], ["Al", 0.7373, 0.5253, 0.2096], ["Hf", 0.8474, 0.316, 0.3628], ["O", 0.9017, 0.8601, 0.5368], ["O", 0.5926, 0.0921, 0.0912], ["O", 0.7272, 0.0778, 0.6419], ["O", 0.4299, 0.5196, 0.6351], ["O", 0.9427, 0.0274, 0.6986], ["O", 0.2196, 0.1348, 0.8018], ["O", 0.7922, 0.5126, 0.0582], ["Hf", 0.5944, 0.9964, 0.7405], ["Al", 0.4735, 0.0428, 0.0101], ["O", 0.3574, 0.9416, 0.4291], ["O", 0.2614, 0.856, 0.9544], ["Al", 0.9865, 0.5845, 0.7641], ["Hf", 0.1868, 0.9712, 0.0807], ["Hf", 0.6236, 0.7842, 0.1055], ["Hf", 0.8379, 0.1495, 0.769], ["O", 0.5524, 0.6723, 0.9917], ["O", 0.0367, 0.0557, 0.4903], ["O", 0.2468, 0.7071, 0.6311], ["O", 0.4057, 0.2544, 0.6455]]}, "structure_after_r2scan": {"lattice_angstrom": [[11.641, 0.267, 0.016], [0.267, 11.565, 0.084], [0.016, 0.084, 11.104]], "sites_fractional": [["O", 0.1453, 0.9046, 0.6894], ["Hf", 0.1128, 0.0877, 0.6792], ["O", 0.2642, 0.0497, 0.5754], ["Hf", 0.9684, 0.1855, 0.0981], ["Hf", 0.933, 0.8539, 0.0725], ["O", 0.7067, 0.4513, 0.3588], ["O", 0.8285, 0.6738, 0.4353], ["Hf", 0.8101, 0.3929, 0.9266], ["Al", 0.428, 0.387, 0.5563], ["O", 0.7061, 0.0846, 0.865], ["O", 0.3205, 0.2912, 0.9954], ["O", 0.2773, 0.4083, 0.8], ["O", 0.4842, 0.4488, 0.9415], ["O", 0.3065, 0.6333, 0.8896], ["Hf", 0.3415, 0.2287, 0.8159], ["O", 0.5108, 0.8929, 0.9907], ["O", 0.9693, 0.6997, 0.996], ["Hf", 0.6759, 0.0787, 0.2551], ["O", 0.139, 0.54, 0.0151], ["O", 0.0957, 0.6802, 0.7831], ["O", 0.0653, 0.6685, 0.4646], ["Hf", 0.7089, 0.4478, 0.6313], ["O", 0.9428, 0.2239, 0.2669], ["Hf", 0.2447, 0.5366, 0.6749], ["O", 0.3474, 0.0551, 0.0897], ["O", 0.8094, 0.3313, 0.7359], ["Hf", 0.9932, 0.3372, 0.6119], ["Al", 0.7158, 0.1536, 0.0063], ["O", 0.8578, 0.451, 0.5329], ["Hf", 0.5584, 0.3673, 0.3369], ["O", 0.8068, 0.1035, 0.1288], ["Al", 0.5445, 0.3782, 0.0715], ["Hf", 0.4111, 0.1219, 0.4931], ["O", 0.0143, 0.9998, 0.0248], ["O", 0.4724, 0.2944, 0.1835], ["Hf", 0.9692, 0.5292, 0.0865], ["O", 0.879, 0.2238, 0.5225], ["O", 0.5881, 0.3684, 0.5509], ["O", 0.0689, 0.4848, 0.6716], ["O", 0.4556, 0.7621, 0.5258], ["Hf", 0.9567, 0.5589, 0.3994], ["O", 0.5071, 0.6687, 0.7772], ["Hf", 0.4171, 0.7799, 0.891], ["O", 0.0309, 0.6172, 0.2402], ["Hf", 0.8709, 0.0372, 0.5232], ["O", 0.4602, 0.505, 0.3957], ["Hf", 0.7885, 0.8145, 0.3346], ["Hf", 0.3011, 0.4703, 0.976], ["O", 0.8834, 0.4714, 0.2552], ["O", 0.2202, 0.3577, 0.2388], ["O", 0.1721, 0.9405, 0.2479], ["O", 0.1444, 0.1516, 0.1136], ["Hf", 0.7614, 0.7536, 0.6076], ["Hf", 0.2022, 0.3283, 0.4137], ["O", 0.5272, 0.06, 0.3582], ["O", 0.6844, 0.4921, 0.8167], ["O", 0.7681, 0.8512, 0.0403], ["O", 0.9622, 0.3557, 0.055], ["O", 0.1364, 0.2409, 0.5639], ["Hf", 0.0588, 0.779, 0.6102], ["O", 0.1538, 0.8525, 0.4643], ["O", 0.6682, 0.8361, 0.4708], ["O", 0.0068, 0.2239, 0.7482], ["O", 0.4193, 0.29, 0.4259], ["O", 0.9396, 0.8397, 0.2513], ["O", 0.3602, 0.5337, 0.1244], ["O", 0.2672, 0.1608, 0.3516], ["O", 0.1174, 0.8028, 0.1058], ["O", 0.0387, 0.3957, 0.4272], ["Hf", 0.5166, 0.8765, 0.3866], ["Hf", 0.1189, 0.7617, 0.3004], ["Hf", 0.4134, 0.6111, 0.2633], ["O", 0.5863, 0.4798, 0.1812], ["O", 0.4712, 0.1064, 0.8609], ["O", 0.4935, 0.762, 0.2471], ["O", 0.2678, 0.6856, 0.3037], ["O", 0.7265, 0.6843, 0.2205], ["O", 0.6535, 0.6152, 0.5999], ["Al", 0.5641, 0.5641, 0.8818], ["Hf", 0.3136, 0.8642, 0.599], ["Hf", 0.1505, 0.7063, 0.954], ["Hf", 0.1822, 0.0165, 0.4041], ["O", 0.6466, 0.9012, 0.2452], ["O", 0.9047, 0.676, 0.6781], ["O", 0.6941, 0.2362, 0.3294], ["O", 0.67, 0.3065, 0.0132], ["O", 0.9334, 0.5008, 0.8823], ["O", 0.6811, 0.8528, 0.7276], ["O", 0.4057, 0.8793, 0.7486], ["O", 0.2685, 0.4377, 0.528], ["O", 0.5096, 0.0189, 0.5918], ["O", 0.8567, 0.211, 0.9401], ["O", 0.7976, 0.0018, 0.3665], ["Hf", 0.3017, 0.2243, 0.1645], ["Al", 0.5021, 0.6456, 0.6207], ["Al", 0.7319, 0.5276, 0.2142], ["Hf", 0.8423, 0.3204, 0.3692], ["O", 0.8991, 0.8595, 0.5422], ["O", 0.5933, 0.0954, 0.087], ["O", 0.7315, 0.0826, 0.638], ["O", 0.4244, 0.5191, 0.6419], ["O", 0.9441, 0.0279, 0.7028], ["O", 0.2187, 0.1257, 0.8141], ["O", 0.7876, 0.5167, 0.0593], ["Hf", 0.6048, 0.0061, 0.7379], ["Al", 0.4774, 0.0422, 0.008], ["O", 0.3562, 0.942, 0.4236], ["O", 0.2615, 0.85, 0.9538], ["Al", 0.9866, 0.5803, 0.7678], ["Hf", 0.1871, 0.9744, 0.0724], ["Hf", 0.6253, 0.787, 0.1007], ["Hf", 0.8402, 0.1553, 0.7657], ["O", 0.5521, 0.671, 0.9958], ["O", 0.0389, 0.055, 0.4899], ["O", 0.2476, 0.7044, 0.6229], ["O", 0.3999, 0.2504, 0.6453]]}, "run_times": ["r²SCAN and HSE06 on the channel's crystal in our DFT code (8 atoms): 8 s on 16 vCPUs (Intel Xeon).", "melt, quench and vibrations of the glass with PET-MAD, 6 runs (116 atoms): 1,861 to 2,797 s each on 4 vCPUs (AMD EPYC).", "r²SCAN relaxation of the glass in our DFT code, 6 runs (116 atoms): 190 to 754 s each on 16 vCPUs (AMD EPYC, Intel Xeon).", "levels of the glass in our DFT code, once with HSE06 and twice with dielectric-dependent PBE0, 6 runs (116 atoms): 586 to 992 s each on 16 vCPUs (AMD EPYC, Intel Xeon).", "melt and quench of the insulator on the channel with PET-MAD, 10 runs (267 atoms): 998 to 1,967 s each on 16 vCPUs (AMD EPYC).", "r²SCAN relaxation of the stack in our DFT code, 10 runs (363 atoms): 202 to 383 s each on 16 vCPUs (AMD EPYC, Intel Xeon)."]}